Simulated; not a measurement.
{"formula": "Sr2CaWO6", "space_group": "P2_1/c", "property": "point defect", "of": {"defect": "Sr on Ca's site"}, "method": {"name": "HSE06 supercell at one k-point, with the atoms held where r²SCAN left them after a search in PBEsol, and corrected for its size", "program": "VASP 6.6.1, with our DFT code for the band gap and the permittivities, and pydefect 0.10.1 for the correction", "known_error": "This sort of defect wasn't checked systematically, but donors' levels deeper than 0.1 eV were 0.3 eV from measured ones on average, and anion vacancies' 0.5 eV; it binds localised holes less deeply than our study in r²SCAN, by up to 2 eV in the widest gaps."}, "notes": ["Charges from +4 to −2 were calculated, in a supercell of 80 atoms whose images lie 11.5 Å apart. There, at one mean-value k-point, away from Γ, VASP relaxed 22 defect structures with PBEsol, and then, with r²SCAN, the best at each charge that the defect held. A relaxation stops, often at its first step in the second functional, once it is predicted to gain under 4 meV more in the first or 8 meV in the second, and that gain is counted. One that runs out of steps may have up to 50 meV left. The size correction (after Kumagai and Oba) uses a static permittivity of 19 to 21 by axis.", "An electron that might trap itself beside it wasn't sought. This Sr has no valence electron left to give once the defect's charge is 0, so at +2 the further holes are on the host's atoms. Only the nearest neighbours are listed, so longer bonds may be left out.", "The remaining notes are on the crystal's structure and ground state.", "In a wide-gap oxide of Ti, V, Nb, Ta, Mo or W, the gap in r²SCAN is typically 0 to 15% below the measured edge of absorption, by our tests."], "caution": "Some of these results are doubtful; see the notes after them.", "structure": {"cell": {"a": 5.759, "b": 5.876, "c": 10.026, "beta": 125.22}, "sites": [["Sr", "4e", 0.2391, 0.0426, 0.7485], ["Ca", "2a", 0, 0, 0], ["W", "2d", 0.5, 0, 0.5], ["O", "4e", 0.1918, 0.1874, 0.4602], ["O", "4e", 0.2691, 0.7325, 0.4524], ["O", "4e", 0.3557, 0.0271, 0.2733]], "relaxed_in": "r²SCAN", "starting_structure": "a measured one from the Crystallography Open Database"}, "values": {"host_band_gap_eV": 4.63, "stable_charges": [2, 0], "further_charges_may_be_stable": true, "transition_levels": [{"charges": "+2/0", "above_valence_band_eV": 0.87, "below_conduction_band_eV": 3.76}]}, "ground_state": {"method": "r²SCAN", "program": "our DFT code", "energy_above_hull_meV_per_atom": 0, "magnetic_order": "none"}, "notes_on_the_results": {"notes": ["VASP then ran HSE06 on three of the defect's structures and on the perfect cell, with the atoms held. Those are the states that were stable in r²SCAN or might become so, and the hybrid hasn't tested any other charge. The valence-band top is the perfect cell's highest level, moved by r²SCAN's step from its k-point to the true top, and the gap of 4.6 eV is HSE06's by our DFT code. These values leave out spin–orbit coupling, which narrows the ground state's gap by 0.04 eV.", "As the Fermi level rises through the gap, the defect's charge goes from +2 to 0. (+2/0) lies 0.87 eV above the valence-band top and 3.76 eV below the conduction-band bottom. It takes more than one electron at once, but there the charge +1 lies 0.09 eV higher, so near that a negative U isn't shown. No negative state was found to be stable in the gap.", "Counting from the valence-band top, the study from r²SCAN's energies, in the same gap, has (+2/+1) unsettled at 0.45 eV; (+1/0) at 1.03 eV. That study's energy at a charge of +1 isn't plain r²SCAN's, whose self-interaction tends to spread a carrier. The trapped hole's energy is taken from its orbital, as calculated in the same structure without that carrier.", "At a charge of 0, it has 6 O at 2.37 to 2.40 Å, where Ca had 6 O at 2.30 Å. At a charge of +2, it has 6 O at 2.37 to 2.51 Å, where Ca had 6 O at 2.30 Å, and one O atom has moved 1.2 Å off its site, and two O have formed a bond of 1.50 Å.", "With self-interaction taken out, the study in r²SCAN traps a hole 1.03 eV from the valence-band top, at a charge of +1. Methods can differ by half an eV or more on such a carrier, even on one structure.", "In the study in r²SCAN, the last hole at a charge of +2 is bound hardly more deeply, if at all, than one that traps itself in the perfect crystal, which gains 0.88 eV with its self-interaction avoided. So it may belong or pass to the host, and that charge may not be stable. In such a compound of W, HSE06's gap may be too wide as well as too narrow, and the levels' depths err with it."]}, "run_times": {"this_property": ["Our DFT code, r²SCAN single point (20 atoms, 36 k-points): 10 s on 4 vCPUs (Intel Xeon).", "Our DFT code, HSE06 single point with band energies (20 atoms, 24 k-points, bands at 5 k-points): 2.0 min on 16 vCPUs (AMD EPYC).", "Our DFT code, r²SCAN single point with band energies (20 atoms, 64 k-points, bands at 4 k-points): 17 s on 4 vCPUs (AMD EPYC).", "Our DFT code, r²SCAN DFPT Γ-point phonons, permittivity and Born charges with their ground state (20 atoms, 36 k-points, further k-points of its own for the field's response): 57 s on 16 vCPUs (AMD EPYC).", "pydefect, finite-size charge corrections, 26 runs: 2 to 3 s each on 4 vCPUs (AMD EPYC), summing to 62 s.", "Its runs, timed or not, include those on the perfect crystal, and the semilocal search for the defect's structures."]}}